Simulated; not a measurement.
{"formula": "Na2TlScBr6", "space_group": "R3", "property": "Bader charges", "method": {"name": "r²SCAN+rVV10, with Bader's analysis of the density", "program": "our DFT code", "known_error": "In our tests on over 100 crystals, our DFT code's and VASP's mean charges of an element differed by 0.01 e in the median, and by about 0.3 e at most, in perchlorates, where our DFT code's match a calculation with all the electrons."}, "notes": ["A Bader charge is not an oxidation state: in a salt it's usually smaller, and in an alloy it also counts how the atoms share the space.", "Our own script averages the atoms' charges, and gives any maximum of the density on a bond between two like atoms of a non-metal or metalloid to those atoms.", "The values leave out spin–orbit coupling.", "The remaining notes are on the crystal's structure and ground state.", "The gap of a halide in r²SCAN+rVV10 is typically 25 to 35% too narrow, by our tests."], "values": {"mean_charges_e": {"Na": 0.88, "Tl": 0.7, "Sc": 1.94, "Br": -0.73}, "mean_basin_volumes_Å3": {"Na": 9.6, "Tl": 32.6, "Sc": 10.5, "Br": 40.4}}, "structure": {"cell": {"a": 7.299, "c": 20.051}, "sites": [["Na", "3a", 0, 0, 0], ["Na", "3a", 0, 0, 0.4801], ["Tl", "3a", 0, 0, 0.1896], ["Sc", "3a", 0, 0, 0.6703], ["Br", "9b", -0.0001, 0.3041, 0.7428], ["Br", "9b", 0.0465, 0.7386, 0.5878]], "relaxed_in": "r²SCAN+rVV10", "starting_structure": "a calculated one from the Alexandria database"}, "ground_state": {"method": "r²SCAN+rVV10", "program": "our DFT code", "energy_above_hull_meV_per_atom": 39, "magnetic_order": "none"}, "run_times": {"this_property": ["Our DFT code, r²SCAN+rVV10 single point with Bader charges (10 atoms, 5×5×5 k-mesh): 44 s on 4 vCPUs (Intel Xeon)."]}}